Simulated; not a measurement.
{"material": "amorphous Si₇₇B₂₃ oxynitride with 23% N", "family": "silicate glasses and oxynitrides", "design": {"base": "Si", "second": "B", "second_percent": 23, "third": null, "third_percent": 0, "fourth": null, "fourth_percent": 0, "nitrogen": 23}, "nominal_atomic_percent": {"B": 8.55, "N": 14.45, "O": 48.38, "Si": 28.62}, "method": "One cell of this glass, which learned potentials quenched from the melt and DFT then relaxed. One cell's values scatter about the glass's. Springs kept the hot anions from pairing. So fast a quench leaves more disorder than a real glass has, and the composition may really crystallise or unmix. VASP then calculated the cells in r²SCAN+rVV10 at one k-point, without spin. A cell counts as relaxed if no force is over 0.15 eV/Å. A learned potential proposes how the ions follow a strain or a field, and directions in which it slides are pinned. That can leave one cell's modulus a fifth too high. The moduli are Voigt's averages, an upper bound. Neighbours are counted within 1.32 times the cation's usual distance to its three nearest anions, and their means are over the cations. The mean bond length averages each kind of bond's median. The formation energy is from the elements' crystals and molecules, whose runs had their own cutoff and k-meshes, with no correction. The electrons' responses are plain r²SCAN's. The spectrum is of independent electrons on a finer mesh, with the empty bands raised by HSE06's shift. Tauc's line is fitted where α is 30,000 to 200,000 per cm, and no gap is given where it ends well below the cells' lowest transitions. The index is at 633 nm, from ε∞ in a finite field, with that spectrum's dispersion.", "check_against_measurements": {"summary": "Against measurements on dense films and bulk glasses of oxides and oxynitrides, this method's mean error, and its root-mean-square error in a change, were: density 1% low and 5% (45 cases); Young's modulus 18% low and 21% (29 cases); index 1% high and 3% (34 cases); dielectric constant κ 3% low and 37% (76 cases); Tauc gap 13% low and 23% (31 cases, and 1 with no value). Over amorphous materials of all sorts, they were 1% high and 2% for 50 bond lengths, and 1% high and 13% for 53 coordination numbers. No formation energy or thermal conductivity was compared.", "properties": {"density": {"bar": "met", "least_change_taken_as_resolved": "12%"}, "Young's modulus": {"bar": "missed, with an error in a change of 21% (23% among films), against a bar of 11% and 64% for predicting no change", "least_change_taken_as_resolved": "26%"}, "refractive index": {"bar": "missed, with an error in a change of 4.1% among films, against a bar of 3.5% and 19% for predicting no change", "least_change_taken_as_resolved": "7%"}, "dielectric constant κ": {"bar": "missed, with an error in a change of 37% (45% among films), against a bar of 15% and 90% for predicting no change", "least_change_taken_as_resolved": "57%"}, "Tauc gap": {"bar": "missed, with an error in a change of 23%, against a bar of 9% and 39% for predicting no change", "least_change_taken_as_resolved": "26%"}, "mean bond length": {"bar": "missed, with an error in a change of 2.7% among films, against a bar of 2% and 22% for predicting no change", "least_change_taken_as_resolved": "4%"}, "mean coordination number": {"bar": "missed, with an error in a change of 13% (15% among films), against a bar of 10% and 69% for predicting no change", "least_change_taken_as_resolved": "17%"}}}, "caution": "Some of these results are doubtful; see the notes after them.", "atoms_in_the_cell": {"B": 8, "N": 14, "O": 47, "Si": 28}, "density_g_per_cm3": 2.297, "youngs_modulus_gpa": 90.924, "mean_coordination": 3.75, "mean_bond_length_angstrom": 1.608, "formation_energy_ev_per_atom": -2.361, "static_dielectric_constant": 4.451, "refractive_index": 1.575, "tauc_gap_ev": 4.655, "bulk_modulus_gpa": 61.383, "shear_modulus_gpa": 36.279, "electronic_dielectric_constant": 2.442, "hse06_gap_between_levels_at_gamma_ev": 3.412, "failures": [], "structure_from_the_learned_potential": {"cubic_cell_side_angstrom": 10.95, "positions_angstrom": {"B": [[8.098, 6.965, 8.636], [5.25, 10.86, 9.037], [8.344, 4.055, 3.45], [5.985, 7.518, 8.558], [6.247, 4.228, 1.941], [10.868, 3.741, 2.315], [10.594, 9.489, 0.461], [6.962, 1.342, 9.635]], "N": [[7.169, 7.851, 8.04], [2.373, 10.396, 5.473], [8.341, 0.801, 1.373], [8.1, 5.563, 3.824], [6.675, 2.302, 10.64], [8.866, 6.132, 9.167], [9.45, 2.491, 10.929], [2.396, 0.719, 1.52], [5.93, 0.94, 8.544], [9.893, 4.148, 3.236], [6.66, 0.989, 5.613], [2.77, 9.072, 2.914], [7.533, 3.592, 2.144], [4.927, 7.136, 9.249]], "O": [[2.552, 1.687, 4.255], [10.625, 10.632, 6.022], [1.736, 1.348, 7.176], [8.609, 10.147, 7.509], [0.805, 2.73, 2.567], [4.371, 8.166, 0.86], [8.999, 1.713, 6.576], [5.944, 7.185, 4.144], [0.066, 6.269, 7.552], [4.5, 5.223, 5.227], [8.076, 0.57, 9.654], [3.941, 5.12, 7.657], [5.564, 3.205, 6.848], [4.769, 10.144, 4.474], [0.349, 6.828, 10.071], [2.595, 8.251, 9.898], [0.755, 8.211, 5.848], [10.614, 6.034, 5.018], [0.044, 4.386, 1.08], [10.865, 4.322, 9.376], [6.932, 10.501, 3.3], [3.684, 7.887, 5.238], [9.309, 9.581, 2.831], [10.592, 0.785, 8.468], [0.764, 0.047, 3.173], [2.161, 0.386, 9.707], [5.155, 3.535, 1.448], [1.267, 9.787, 7.869], [1.254, 2.533, 10.655], [9.149, 7.783, 6.37], [5.063, 4.392, 9.917], [3.704, 6.524, 3.043], [2.069, 6.956, 1.173], [2.743, 5.674, 9.957], [7.913, 3.259, 4.599], [8.949, 0.921, 4.07], [10.425, 10.687, 10.784], [3.101, 3.059, 6.097], [0.846, 9.276, 1.063], [3.872, 2.101, 10.589], [9.58, 8.575, 0.522], [6.942, 9.246, 5.679], [7.609, 7.668, 2.114], [10.124, 7.048, 2.68], [4.78, 9.808, 9.601], [6.038, 5.55, 2.139], [4.22, 0.856, 6.589]], "Si": [[3.349, 9.379, 4.574], [7.964, 2.47, 0.967], [9.224, 0.788, 10.837], [1.246, 0.382, 8.372], [2.405, 1.444, 10.929], [3.229, 7.676, 2.041], [10.86, 3.426, 10.73], [8.038, 8.865, 6.755], [4.45, 6.66, 4.482], [8.154, 1.81, 5.171], [10.519, 5.847, 9.028], [5.621, 1.581, 6.821], [9.146, 8.165, 2.05], [9.707, 0.385, 7.155], [4.14, 8.393, 10.246], [1.704, 10.169, 2.116], [1.854, 6.916, 10.542], [9.763, 5.782, 3.667], [6.966, 6.506, 3.075], [8.428, 10.943, 2.853], [1.042, 9.752, 6.238], [5.134, 3.055, 10.872], [4.234, 4.108, 6.393], [4.125, 5.45, 9.187], [2.774, 1.327, 5.881], [1.631, 1.442, 2.974], [10.638, 7.074, 6.209], [6.289, 10.467, 4.768]]}}, "structure_relaxed_by_dft": {"cubic_cell_side_angstrom": 10.959, "positions_angstrom": {"B": [[8.084, 7.033, 8.698], [5.243, 10.869, 9.013], [8.36, 4.054, 3.442], [5.964, 7.528, 8.548], [6.257, 4.223, 1.948], [10.904, 3.752, 2.319], [10.614, 9.485, 0.458], [6.973, 1.339, 9.642]], "N": [[7.155, 7.889, 8.049], [2.379, 10.387, 5.496], [8.353, 0.776, 1.362], [8.113, 5.568, 3.823], [6.679, 2.3, 10.645], [8.851, 6.211, 9.256], [9.478, 2.476, 10.958], [2.387, 0.734, 1.51], [5.945, 0.945, 8.541], [9.92, 4.15, 3.234], [6.658, 0.992, 5.586], [2.757, 9.082, 2.922], [7.545, 3.588, 2.139], [4.918, 7.132, 9.261]], "O": [[2.598, 1.651, 4.255], [10.637, 10.642, 6.032], [1.742, 1.339, 7.179], [8.617, 10.152, 7.51], [0.863, 2.768, 2.584], [4.356, 8.196, 0.858], [8.994, 1.711, 6.572], [5.946, 7.194, 4.151], [0.02, 6.306, 7.587], [4.501, 5.228, 5.227], [8.091, 0.568, 9.659], [3.956, 5.104, 7.664], [5.584, 3.203, 6.836], [4.766, 10.153, 4.467], [0.348, 6.834, 10.099], [2.589, 8.259, 9.898], [0.745, 8.213, 5.857], [10.619, 6.024, 5.041], [0.057, 4.386, 1.075], [10.825, 4.345, 9.388], [6.945, 10.486, 3.298], [3.684, 7.893, 5.243], [9.332, 9.58, 2.837], [10.597, 0.796, 8.471], [0.768, 0.07, 3.178], [2.164, 0.388, 9.714], [5.162, 3.528, 1.452], [1.254, 9.793, 7.885], [1.26, 2.546, 10.637], [9.14, 7.796, 6.355], [5.078, 4.406, 9.932], [3.708, 6.541, 3.042], [2.073, 6.956, 1.171], [2.742, 5.675, 9.954], [7.928, 3.261, 4.593], [8.951, 0.919, 4.058], [10.435, 10.673, 10.769], [3.119, 3.049, 6.098], [0.859, 9.294, 1.067], [3.878, 2.113, 10.587], [9.601, 8.569, 0.536], [6.926, 9.254, 5.689], [7.63, 7.671, 2.134], [10.147, 7.043, 2.702], [4.791, 9.82, 9.601], [6.046, 5.546, 2.159], [4.231, 0.841, 6.604]], "Si": [[3.35, 9.383, 4.574], [7.973, 2.46, 0.969], [9.244, 0.775, 10.838], [1.244, 0.384, 8.381], [2.413, 1.457, 10.926], [3.225, 7.69, 2.038], [10.869, 3.433, 10.728], [8.026, 8.868, 6.764], [4.449, 6.666, 4.485], [8.155, 1.808, 5.161], [10.484, 5.882, 9.065], [5.635, 1.574, 6.821], [9.171, 8.159, 2.064], [9.707, 0.386, 7.158], [4.14, 8.404, 10.239], [1.706, 10.19, 2.123], [1.86, 6.917, 10.545], [9.779, 5.77, 3.684], [6.972, 6.511, 3.09], [8.437, 10.936, 2.846], [1.039, 9.751, 6.25], [5.146, 3.064, 10.876], [4.249, 4.107, 6.392], [4.133, 5.462, 9.193], [2.79, 1.319, 5.89], [1.659, 1.458, 2.974], [10.626, 7.083, 6.222], [6.288, 10.468, 4.762]]}}, "notes_on_the_results": {"known_limit": "Over the 6 cells of amorphous Si₇₇B₂₃ oxynitride with 23% N, 9 of the 51 B atoms have only two neighbours. The learned potential's fast quench often leaves such atoms, so boron's coordination here, and the properties that depend on it, needn't be a real glass's."}, "run_times": ["melt and quench on the learned potential PET-MAD-S 1.6 (with VASP's single points, to correct its pressure), 6 runs (97 to 102 atoms): 4,523 to 4,774 s each on 4 vCPUs (AMD EPYC).", "r²SCAN+rVV10 relaxation in VASP, 6 runs (97 to 102 atoms): 222 to 497 s each on 16 vCPUs (AMD EPYC, Intel Xeon).", "r²SCAN response to a field in VASP, 4 runs (97 to 102 atoms): 693 to 1,506 s each on 16 vCPUs (AMD EPYC, Intel Xeon).", "r²SCAN response to a field in VASP (again, by damped steps, as the Born charges had missed their sum rule), 2 runs (97 atoms): 1,088 to 1,661 s each on 16 vCPUs (AMD EPYC).", "r²SCAN+rVV10 force constants in VASP, 4 runs (97 to 102 atoms): 380 to 888 s each on 16 vCPUs (AMD EPYC, Intel Xeon).", "r²SCAN+rVV10 elastic constants in VASP, 6 runs (97 to 102 atoms): 643 to 1,521 s each on 16 vCPUs (AMD EPYC).", "HSE06 levels in VASP, 4 runs (97 to 102 atoms): 83 to 220 s each on 16 vCPUs (AMD EPYC, Intel Xeon).", "r²SCAN optical spectrum in VASP, 4 runs (97 to 102 atoms): 350 to 550 s each on 16 vCPUs (AMD EPYC, Intel Xeon)."]}